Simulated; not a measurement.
{"formula": "LaEuSe2", "space_group": "R-3m", "property": "relaxed structure and formation energy", "method": {"name": "r²SCAN+rVV10", "program": "dft"}, "notes": ["A learned potential took the relaxation's first steps, and DFT finished it. No distortion of lower symmetry was looked for, except any that an order of spins or orbitals brings, so the crystal may be unstable against one.", "The hull is built from a list of measured and predicted phases of these elements, in the same method. Most of those were relaxed by a learned potential and then loosely by DFT, which in a few left the potential's cell as it was.", "The states at the Fermi level are averaged over about 0.1 eV.", "r²SCAN puts Eu's filled 4f levels too high, which narrows the gap of a compound of divalent Eu or closes it, and its volume can be 5% too small."], "caution": "Some of these results are doubtful; see the notes after them.", "values": {"formation_energy_eV_per_atom": -2.303, "energy_above_hull_meV_per_atom": 10, "cohesive_energy_eV_per_atom": 5.31, "band_gap_eV": 0.0, "states_at_fermi_level_per_eV_per_atom": 0.43, "unenhanced_sommerfeld_coefficient_mJ_per_K2_per_mol_of_atoms": 1.01, "density_g_per_cm3": 6.68, "volume_Å3_per_atom": 27.88, "magnetic_order": "antiferromagnetic", "kind_of_order_is_decided_in_this_method": true, "net_moment_μB_per_formula_unit": 0.0, "dimensions_of_bonding": 3, "is_polar": false, "nearest_neighbours_Å": {"Eu–Se": 3.02, "La–Se": 3.05}, "neighbours": {"La": "6 Se at 3.05 Å [LaSe₆ octahedron]", "Eu": "6 Se at 3.02 Å [EuSe₆ octahedron]", "Se": "3 Eu at 3.02 Å and 3 La at 3.05 Å"}, "lowest_mixture_of_other_formulas": [{"formula": "LaSe", "space_group": "Fm-3m", "share_of_atoms": 0.5, "formation_energy_eV_per_atom": -2.274, "structure_is_from": "the Materials Project"}, {"formula": "EuSe", "space_group": "Fm-3m", "share_of_atoms": 0.5, "formation_energy_eV_per_atom": -2.353, "structure_is_from": "the Materials Project"}], "energy_above_that_mixture_meV_per_atom": 10}, "structure": {"cell": {"a": 4.279, "c": 21.1}, "sites": [["La", "3a", 0, 0, 0], ["Eu", "3b", 0, 0, 0.5], ["Se", "6c", 0, 0, 0.2488]], "relaxed_in": "r²SCAN+rVV10", "before_relaxation": {"source": "a calculated one from the Alexandria database", "space_group": "R-3m", "cell": {"a": 4.301, "c": 21.262}, "sites": [["La", "3a", 0, 0, 0], ["Eu", "3b", 0, 0, 0.5], ["Se", "6c", 0, 0, 0.2493]]}}, "notes_on_the_results": {"notes": ["Through its 6 Se, La shares edges with 6 La and 6 Eu, and corners with 6 Eu. Through its 6 Se, Eu shares edges with 6 La and 6 Eu, and corners with 6 La.", "The formation energy is relative to double hcp La, distorted bcc Eu (antiferromagnetic in r²SCAN+rVV10) and trigonal Se.", "Another structure of this formula, one from OQMD in space group P4/mmm, lies 7 meV per atom below the crystal. That structure has a formation energy of −2.310 eV per atom and 27.9 Å³ per atom, and is listed with 4 atoms in its primitive cell. On its own mesh of k-points, that structure's gap is zero in r²SCAN+rVV10 (a full calculation may find another magnetic order, and a gap that differs by about 1 eV).", "The relaxed crystal is itself among the listed phases, one built by analogy with a form of SmEuSe₂.", "r²SCAN+rVV10 can choose the wrong magnetic order in a metal."], "on_the_method": {"known_error": "On compounds with a large volume per atom in our tests, it missed measured formation enthalpies by 0.06 eV per atom and volumes by 1.7% on average. Its competing phases and elements may have used any of our builds. Put on one zero, their energies agreed within 0.13 meV per atom in nine of ten, but about one magnetic run in fifty ended in another state."}}, "run_times": {"relaxation_and_ground_state": ["The learned potential PET-OMat, first guess at the structure, which DFT may not use (4 atoms): 8 s on 4 vCPUs (AMD EPYC).", "r²SCAN+rVV10 single point, 7 runs (4 atoms, spin-polarised): from 11 s (200 k-points, light settings) to 23 s (512 k-points, light settings) on 4 vCPUs (Intel Xeon), summing to 1.9 min.", "r²SCAN+rVV10 single point, 7 runs (spin-polarised): from 7 s to 35 s (both of those: 8 atoms, 256 k-points, light settings) on 16 vCPUs (Intel Xeon), summing to 2.1 min.", "r²SCAN+rVV10 relaxation, 2 runs (4 atoms, spin-polarised, 4 steps): 7 s (392 k-points) and 33 s (2,048 k-points) on 16 vCPUs (Intel Xeon).", "r²SCAN+rVV10 single point with band energies (8 atoms, 1,024 k-points, bands at 111 k-points, spin-polarised): 33 s on 16 vCPUs (Intel Xeon).", "Together these used 62 vCPU-minutes."]}}